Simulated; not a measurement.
{"subject": "Segregation of B in place of Si to the coincidence interface of Pnma NiSi(010) with Ta-terminated WC-type TaN(0001)", "series": ["Guests in place of Si at the coincidence interface of Pnma NiSi(010) with Ta-terminated WC-type TaN(0001), in which the guest changes", "B in place of Si at the interfaces of NiSi (MnP type), in which the other material or the faces that meet changes"], "method": "Plane-wave PAW r²SCAN, at a cutoff of 510 eV, with no spin–orbit coupling, zero-point energy or entropy. The periodic cell has 277 sites and one guest for every 1.42 nm² of the interface, 7.6 Å from its images. Its size is fixed, and its second interface, whose atoms are held, is 12.4 Å away across the NiSi. The learned potential PET-MAD proposed forms at the interface from 98 starts. r²SCAN relaxed 8 of those forms, mostly the likeliest to be lowest. The perfect crystal, in a cell of 96 sites, was searched likewise. Throughout, the perfect crystal included, the guest replaces one Si atom. It may prefer another sort of site, which isn't compared here. A guest beside a vacancy wasn't tried, and a large one may lie lower there. Nor was it tried on the sites of the TaN or inside that, where it may lie lower. Relaxations ran to 0.015 eV/Å, looser than the program's default, on 3 k-points with a Gaussian smearing of 0.25 eV. Each energy is a single point on 19 k-points, at a smearing of 0.15 eV, with a search for lower electronic states, extrapolated to no smearing. In those the program solves a few k-points and interpolates to the rest, which isn't its default, and the search's trials take a coarser mesh. The other cells' meshes are about as dense. The other methods are such single points on r²SCAN's lowest structures, scaled to their own volume of NiSi: PBEsol (480 eV, lengths × 0.9978) and RPBE (480 eV, lengths × 1.0162). Neighbours are an element's atoms up to 1.25 times as far as its nearest. A segregation energy is a form's energy less that of the guest's lowest form in the perfect crystal, so a negative one means that the interface binds it. Whether the guest would dissolve or precipitate isn't tested.", "known_errors": "In our tests on 6 cases at interfaces, twice the area moved the lowest segregation energy by 0.04 eV on average (8% of the mean size, and at most 0.11 eV), and the change in the work of separation by 0.07 eV on average (8% of the mean size, and at most 0.18 eV). Harder searches on other potentials found a form over 0.05 eV lower, in the bulk or at the interface, in none of 20 random cases, and on the faces in 4 of 20. None of those tests had a compound wire or SiO2. ", "lab_check": "Too few measurements could be compared to pass or fail our segregation energies at interfaces. Against the only one, a loosely measured enthalpy at Al's interface with Al₂O₃, r²SCAN bound the guest too weakly, by 57% of the measured size.", "clean_interface": {"method": "r²SCAN", "surface_cells_of_wire_and_partner": [5, 19], "angle_between_their_shortest_lattice_vectors_deg": 7.4, "wire_strain_percent": 0, "partner_principal_strains_percent": [3.5, -3.0], "wire_thickness_A": 12.4, "partner_thickness_A": 10.9, "wire_atoms_in_a_full_layer": 20, "wire_atoms_added_at_the_interface": 4, "wires_outer_layers": [{"atoms": 24, "spacing_from_the_partners_first_layer_A": 2.2}], "pairs_across_the_interface": {"Ni-N": {"shortest_A": 3.49}, "Ni-Ta": {"shortest_A": 2.49, "within_3.53_A": {"pairs_per_nm2": 27.4, "mean_A": 2.88}}, "Si-N": {"shortest_A": 3.63}, "Si-Ta": {"shortest_A": 2.53, "within_3.37_A": {"pairs_per_nm2": 25.3, "mean_A": 2.79}}}, "work_of_separation_J_m2": 4.55, "parted_face": "The faces keep the interface's own arrangement or number of atoms, so they aren't both perfect.", "work_of_adhesion_against_a_perfect_face_J_m2": 4.51, "work_of_parting_one_layer_within_the_wire_J_m2": 3.08, "found_by": "learned potentials' searches over translations and the number of the wire's formula units, with the lowest forms relaxed in r²SCAN. The orientation and termination were chosen, and the interface was kept sharp.", "antisites": "The clean interface already has Si near a site of the crystal's Ni (1.1 Å from the plane). Sites here are named by their atoms in the clean cell. So a guest or vacancy in such an atom's place is really on the other sublattice, and its binding includes that antisite's removal, while the other element in its place restores the crystal's order."}, "in_the_perfect_crystal": [{"form": "in place of Si", "r²SCAN": {"site_without_the_guest": {"neighbours": "6 Ni at a mean 2.34 Å and 4 Si at a mean 2.91 Å", "Voronoi_volume_A3": 12.3}, "guest_to_neighbours_A": {"Ni": [2.07, 2.17, 2.17, 2.25, 2.32, 2.32], "Si": [2.57, 2.57]}, "guest_Voronoi_volume_A3": 10.8, "largest_move_of_the_host_A": 0.22, "guest_Bader_charge_e": -0.17}}], "at_the_interface": [{"form": "in place of Si, 0.6 Å from the plane", "such_places_per_nm2": 0.7, "r²SCAN": {"site_without_the_guest": {"neighbours": "3 Ni at a mean 2.40 Å, 2 Ta at a mean 2.65 Å and 5 Si at a mean 2.68 Å", "Voronoi_volume_A3": 13.5}, "guest_off_that_site_A": 1.09, "guest_to_neighbours_A": {"Si": [2.0, 2.06], "Ta": [2.25, 2.37, 2.52], "Ni": [2.27, 2.38]}, "guest_Voronoi_volume_A3": 11.4, "largest_move_of_the_host_A": 0.57, "guest_Bader_charge_e": -1.57, "segregation_energy_eV": -0.83}}, {"form": "in place of Si, 1.1 Å from the plane", "such_places_per_nm2": 0.7, "r²SCAN": {"site_without_the_guest": {"neighbours": "3 Ni at a mean 2.31 Å, 5 Si at a mean 2.67 Å and 3 Ta at a mean 2.80 Å", "Voronoi_volume_A3": 12.5}, "guest_to_neighbours_A": {"Ni": [2.14, 2.17, 2.23], "Si": [2.24, 2.37, 2.75, 2.79], "Ta": [2.39, 2.59]}, "guest_Voronoi_volume_A3": 11.0, "largest_move_of_the_host_A": 0.28, "guest_Bader_charge_e": -0.71, "segregation_energy_eV": -0.64}}, {"form": "in place of Si, 1.0 Å from the plane", "such_places_per_nm2": 0.7, "r²SCAN": {"site_without_the_guest": {"neighbours": "5 Ni at a mean 2.36 Å, 3 Ta at a mean 2.74 Å and 2 Si at a mean 2.77 Å", "Voronoi_volume_A3": 12.6}, "guest_off_that_site_A": 0.49, "guest_to_neighbours_A": {"Ni": [2.0, 2.0, 2.09], "Ta": [2.4, 2.4, 2.41]}, "guest_Voronoi_volume_A3": 11.1, "largest_move_of_the_host_A": 0.33, "guest_Bader_charge_e": -0.67, "segregation_energy_eV": -0.54}}, {"form": "in place of Si, 1.1 Å from the plane (the tightest site)", "such_places_per_nm2": 0.7, "r²SCAN": {"site_without_the_guest": {"neighbours": "6 Ni at a mean 2.33 Å, 3 Ta at a mean 2.76 Å and 6 Si at a mean 3.35 Å", "Voronoi_volume_A3": 11.7}, "guest_off_that_site_A": 0.4, "guest_to_neighbours_A": {"Ni": [1.97, 2.02, 2.05], "Ta": [2.36, 2.45, 2.57]}, "guest_Voronoi_volume_A3": 10.4, "largest_move_of_the_host_A": 0.22, "guest_Bader_charge_e": -0.57, "segregation_energy_eV": -0.52}}, {"form": "in place of Si, 0.6 Å from the plane", "such_places_per_nm2": 0.7, "r²SCAN": {"site_without_the_guest": {"neighbours": "5 Ni at a mean 2.38 Å, 3 Si at a mean 2.94 Å and 3 Ta at a mean 2.78 Å", "Voronoi_volume_A3": 13.3}, "guest_off_that_site_A": 0.62, "guest_to_neighbours_A": {"Si": [2.04], "Ni": [2.06, 2.13, 2.14], "Ta": [2.28, 2.48, 2.52]}, "guest_Voronoi_volume_A3": 10.6, "largest_move_of_the_host_A": 1.02, "guest_Bader_charge_e": -1.13, "segregation_energy_eV": -0.51}}, {"form": "in place of Si, 1.0 Å from the plane", "such_places_per_nm2": 0.7, "r²SCAN": {"site_without_the_guest": {"neighbours": "5 Ni at a mean 2.39 Å, 3 Ta at a mean 2.71 Å and 4 Si at a mean 3.05 Å", "Voronoi_volume_A3": 12.8}, "guest_off_that_site_A": 0.51, "guest_to_neighbours_A": {"Ni": [1.99, 2.04, 2.1, 2.25], "Ta": [2.36, 2.41, 2.49]}, "guest_Voronoi_volume_A3": 10.2, "largest_move_of_the_host_A": 0.58, "guest_Bader_charge_e": -0.7, "segregation_energy_eV": -0.45}}, {"form": "in place of Si, 0.8 Å from the plane (the roomiest site)", "such_places_per_nm2": 0.7, "r²SCAN": {"site_without_the_guest": {"neighbours": "4 Ni at a mean 2.46 Å, 4 Si at a mean 2.75 Å and 3 Ta at a mean 2.80 Å", "Voronoi_volume_A3": 13.9}, "guest_off_that_site_A": 0.73, "guest_to_neighbours_A": {"Ni": [2.13, 2.18, 2.28], "Si": [2.23, 2.28, 2.48], "Ta": [2.32, 2.41]}, "guest_Voronoi_volume_A3": 10.5, "largest_move_of_the_host_A": 0.9, "guest_Bader_charge_e": -0.89, "segregation_energy_eV": -0.14}}], "lowest_form": {"segregation_energy_eV": {"r²SCAN": -0.83, "PBEsol": -0.66, "RPBE": -0.79}, "agreement": "The methods agree on the sign. In r²SCAN, PBEsol and RPBE the interface binds the guest. They span 0.17 eV, or 20% of the largest."}, "cohesion": {"method": "The cell is parted between its two materials by 13 Å of vacuum, with a dipole correction, and relaxed. The change in the work of separation is the guest's energy on the faces less that in its lowest form at the interface (Rice and Wang's measure), so a positive one strengthens it and a negative one embrittles it. This is ideal brittle parting, with no plasticity, and it matters only as far as the guest gathers there. r²SCAN relaxed 13 of the potential's forms on the faces. The two materials stay joined at the cell's second interface.", "lab_check": "This sort missed its lab check, of the sign of a guest's effect on adhesion. With the guest in the lowest form that counted on either face, r²SCAN (in some cases r²SCAN+rVV10) had the right sign in 12 of 13 cases where it lowers a measured adhesion, and in 6 of 11 where it raises one (3 of 11 before we found values on oxides' faces unsound, and stopped counting them). With the guest kept on the wire's face those were 9 of 13 and 9 of 11. Most of the measurements are loose, and a bare face can be far more reactive than a real one.", "doubts": ["Some of these results are doubtful; see the notes after them."], "with_the_guest_on_the_face_of_the_wire": {"form": "in place of Si, 0.7 Å beneath the outermost plane of the face of NiSi, though open to the vacuum", "r²SCAN": {"site_without_the_guest": {"neighbours": "6 Ni at a mean 2.30 Å and 4 Si at a mean 3.20 Å"}, "guest_off_that_site_A": 0.41, "guest_to_neighbours_A": {"Ni": [1.95, 1.96, 1.97, 2.13, 2.26, 2.29], "Si": [2.53, 2.97, 3.02]}, "largest_move_of_the_host_A": 0.35, "guest_Bader_charge_e": -0.18, "change_in_work_function_eV": 0.01, "segregation_energy_eV": -0.76}, "change_in_work_of_separation_eV_per_guest": {"r²SCAN": 0.07, "PBEsol": -0.13, "RPBE": 0.01}}, "with_the_guest_on_the_face_of_the_other_material": {"form": "1.3 Å beyond the outermost plane of the face of TaN, with one Si site left empty on the other face", "r²SCAN": {"site_without_the_guest": {"neighbours": "4 Ni at a mean 2.39 Å and 4 Si at a mean 2.66 Å"}, "guest_to_neighbours_A": {"Ta": [2.18, 2.18, 2.18]}, "largest_move_of_the_host_A": 0.27, "guest_Bader_charge_e": -1.26, "change_in_work_function_eV": 0.01}}, "notes_on_the_results": {"doubts": ["In r²SCAN, on the faces, the cell without the guest is magnetic, which may be an artefact.", "The clean NiSi parts more easily within itself, so this isn't where the joint would break, and its own atoms may also gain by staying on the other face."]}}, "structure": {"about": "The lowest form at the interface, relaxed in r²SCAN, in Å, from the guest outwards. The interface is normal to z.", "cell": [[5.11, 5.57, 0.0], [-15.33, 11.14, 0.0], [-0.8, 1.39, 23.283]], "atoms": "B 0.00 0.00 0.00; Si 1.74 0.77 -0.61; Si -0.19 -1.99 -0.50; Ta -0.20 1.46 1.71; Ni 0.22 0.03 -2.26; Ta -1.26 -1.14 1.65; Ni 0.06 2.23 -0.82; Ta 1.76 -0.87 1.59; N 0.14 -0.23 3.11; Si -2.23 2.35 -0.41; Si -1.43 1.56 -2.51; Si -3.39 -0.20 -0.51; Si 1.06 -2.11 -2.52; Ni -2.31 -0.62 -2.50; Ni 2.00 -2.80 -0.53; Ni -2.43 -2.58 -0.69; Ni 2.72 -0.54 -2.37; Ta 2.83 1.78 1.72; Ta -3.15 1.15 1.74; Ta 0.66 -3.53 1.68; Ni 3.95 0.73 -0.35; N 1.22 2.39 3.15; Si 3.83 -1.52 -0.51; N -1.77 2.10 3.18; N -2.85 -0.53 3.13; Si -0.73 -1.11 -4.10; N -0.93 -2.86 3.15; Si 1.11 3.43 -2.45; N 3.11 0.07 3.12; Si 1.78 0.71 -4.03; N 2.03 -2.57 3.14; Si -0.70 4.49 -0.55; Ta -2.04 3.79 1.76; Si 3.67 1.75 -2.43; Ni 0.15 2.25 -4.17; Ta -4.20 -1.52 1.62; Ta -0.14 1.42 4.58; Ta -1.21 -1.22 4.56; Ni -4.48 1.99 -0.58; Ta 1.75 -0.92 4.55; Ta 3.61 -3.22 1.72; Ta 4.81 -0.62 1.73; Si 1.22 -5.03 -0.43; Si -3.24 0.67 -4.13; Ni 0.09 -3.34 -4.13; Ni -4.77 0.07 -2.42; Ni -2.43 -2.66 -4.15; Ni 2.68 -2.66 -4.05; Ni -2.34 2.88 -4.14; Ni -3.41 4.40 -0.37; Si -3.77 3.44 -2.40; Ta 2.82 1.71 4.57; Ta -3.11 1.11 4.58; N -0.68 4.74 3.15; Si 3.59 -3.86 -2.31; Ni 5.24 0.06 -2.39; Ni 0.23 0.14 -5.80; Ta 0.68 -3.56 4.57; Ni 3.48 -4.73 -0.29; N -4.74 1.80 3.15; N 0.14 -0.25 6.00; Si 4.34 -1.17 -4.02; Si -0.71 4.46 -4.07; Ni -2.14 5.19 -2.33; Ta 0.93 4.05 4.56; Si 1.07 -2.03 -5.74; N 0.98 -5.22 3.17; Ni 5.33 -3.22 -0.48; Si -1.45 1.64 -5.87; Ta -2.03 3.75 4.60; Ta -5.02 3.43 1.68; Ni -2.31 -0.54 -5.85; N 4.99 -2.30 3.19; Ni 2.77 -0.54 -5.70; Ta -6.09 0.84 1.64; Si 1.75 -4.86 -3.91; N -3.65 4.42 3.17; N 1.22 2.38 6.02; N -1.75 2.08 6.02; Ta 4.71 -0.63 4.60; N -2.82 -0.55 6.01; Ta 2.56 -5.95 1.73; Ni -4.85 2.24 -4.06; Ta 3.63 -3.27 4.60; N -0.94 -2.89 6.01; N 3.10 0.05 6.02; Si 6.14 -2.06 -2.21; N 2.02 -2.59 6.02; Si -6.26 1.76 -2.26; Si 1.12 3.50 -5.85; N 3.88 -4.93 3.18; Si 3.64 1.64 -5.81; Ni 2.72 -6.11 -2.23; Si -2.84 6.68 -0.52; Ni -6.66 3.06 -0.45; Ni 5.25 -3.37 -3.89; Ta 6.60 -3.02 1.74; Ta -4.00 6.08 1.73; Ni -4.85 0.12 -5.80; Ta -0.13 1.40 7.46; Ta -5.00 3.45 4.58; Ta -6.07 0.81 4.57; Ta -1.21 -1.23 7.44; Si -5.63 5.15 -0.36; Si -0.68 -1.13 -7.53; N -0.67 4.73 6.02; Si 1.86 0.73 -7.45; Ta 1.75 -0.93 7.46; Ni -4.67 5.71 -2.31; Si 3.67 -3.99 -5.59; Ni 5.33 0.12 -5.68; Si -3.94 3.51 -5.76; Ni 0.16 2.23 -7.51; N -4.71 1.79 6.02; Ni 5.33 -5.45 -2.14; Ta 2.55 -5.92 4.61; Ta 5.46 -5.55 1.71; Ni -2.27 5.03 -5.75; Si 4.30 -6.76 -0.44; Si -3.13 6.32 -4.01; Ni 0.20 -3.32 -7.41; Ta -3.09 1.10 7.46; Ta 2.82 1.69 7.48; N 4.98 -2.30 6.06; Ni 2.71 -2.68 -7.25; Si -5.71 4.44 -3.90; Ni 7.79 -2.63 -0.60; Si -3.29 0.71 -7.55; Ta 0.67 -3.58 7.46; Ni -2.36 -2.64 -7.52; N -3.63 4.43 6.03; N -6.62 4.11 3.17; N -7.69 1.47 3.18; Ni -2.43 2.91 -7.56; Si 7.06 -4.73 -0.42; Ta 0.94 4.04 7.45; N 6.05 0.34 6.04; Si 6.21 -2.07 -5.53; Ta -3.92 6.08 4.61; Ta 6.58 -2.99 4.63; Ta -2.01 3.74 7.47; Si 4.37 -1.19 -7.30; Ni 2.79 -6.14 -5.49; Si -0.75 4.42 -7.47; N 3.90 -4.95 6.06; Ta -7.99 3.07 1.75; Si -6.50 1.66 -5.67; N 7.94 -2.03 3.21; N 6.83 -4.65 3.21; N 0.12 -0.26 8.87; Ta 4.71 -0.64 7.50; Ni -7.39 2.93 -3.96; Si 4.41 -6.73 -3.80; Si 1.87 -4.89 -7.23; Ta 3.63 -3.28 7.49; Ni -7.27 4.98 -2.22; Ni -4.91 7.63 -0.60; Ni 7.82 -2.67 -3.84; Ta 5.50 -5.63 4.62; Ni 0.32 0.10 -9.17; Ta -6.92 5.77 1.74; Ni -4.98 2.27 -7.40; N 1.23 2.36 8.89; N -1.76 2.08 8.88; Si 6.96 -4.88 -3.80; N -5.55 6.77 3.20; N -2.82 -0.57 8.87; Ni -4.82 5.72 -5.59; N -0.95 -2.89 8.87; Ni 5.37 -5.47 -5.50; N 3.09 0.04 8.92; N 2.04 -2.59 8.89; Ni 5.26 -3.36 -7.18; Ni 2.88 -0.53 -9.06; Si -1.42 1.65 -9.28; Ni -2.27 -0.50 -9.28; Si 1.41 -2.26 -9.21; Ta -4.97 3.45 7.46; Ta -6.05 0.81 7.47; Ta -7.96 3.15 4.61; Ni -8.82 4.26 -0.25; N 5.76 -7.29 3.18; N -6.60 4.13 6.04; Si -8.98 3.42 -2.29; N -7.67 1.49 6.04; Ta 2.55 -5.93 7.50; Si 8.85 -3.96 -2.22; Ni -4.88 7.78 -3.91; Si -1.31 -3.97 -9.11; Ta 9.54 -2.71 1.74; N -0.66 4.71 8.88; Ta -6.88 5.79 4.62; N -4.65 1.79 8.87; N 7.93 -2.02 6.07; Si -3.96 -2.02 -9.19; Si -3.26 6.36 -7.31; N 6.85 -4.66 6.07; Si -5.82 4.48 -7.24; Ni 5.43 0.04 -8.83; Si 3.71 -3.95 -8.85; Ni -5.00 0.12 -9.13; Ta -3.90 6.08 7.50; Ta 6.59 -3.00 7.52; Ta -1.23 -1.25 10.30; Ta -0.20 1.42 10.35; N 4.97 -2.30 8.95; Ta 1.70 -0.93 10.33; Ni -7.39 5.04 -5.52; N -3.59 4.43 8.89; Si -4.17 3.62 -9.07; N -5.52 6.77 6.06; Ni -2.45 5.13 -9.09; Si 4.36 -6.70 -7.18; N 6.06 0.33 8.92; Ni -7.50 2.96 -7.26; Ta -3.07 1.05 10.37; Ta 0.63 -3.52 10.29; Si -0.48 -1.19 -10.82; Ta 5.51 -5.64 7.52; Ni 7.81 -2.65 -7.15; Ta 2.82 1.69 10.42; Ta 9.53 -2.71 4.62; N 3.90 -4.95 8.94; Si 1.93 0.77 -10.79; Ni 0.24 2.32 -10.82; Si 6.21 -2.20 -8.90; Si 6.97 -4.82 -7.16; Si 8.80 -3.92 -5.52; Ta 0.94 3.99 10.32; Ni 2.80 -6.14 -8.90; Ta -2.02 3.74 10.35; Ni -2.23 -2.65 -10.73; Si 6.26 -7.62 -5.56; Ni 0.35 -3.58 -10.73; Ta -7.94 3.15 7.50; Si -6.64 1.75 -9.10; Ni -2.74 2.91 -10.70; Si -3.59 0.74 -10.85; Ta 3.59 -3.27 10.37; Ta 4.72 -0.63 10.43; Si 3.84 -1.77 -10.75; Ni 5.37 -5.44 -8.78; Si -1.04 4.35 -10.75; Ta -6.86 5.78 7.50; Ni -4.92 5.87 -8.88; N -6.55 4.09 8.88; N -7.63 1.48 8.92; Ta -4.93 3.47 10.29; Ni 2.83 -3.93 -10.90; N -9.56 3.84 6.07; Ta -5.97 0.82 10.33; N 7.95 -2.04 8.95; N 6.84 -4.67 8.97; Ta 2.55 -5.93 10.38; Ni -5.26 2.57 -10.78; Ni 5.34 -3.57 -10.61; Si 1.41 -5.99 -10.77; Ta 9.55 -2.72 7.52; N -5.48 6.74 8.93; Ta 6.52 -2.96 10.43; Ta -3.83 6.11 10.44; Si -3.41 6.54 -10.72; Si 8.68 -3.78 -8.94; Ni 10.36 -3.30 -7.21; Ta 5.46 -5.64 10.44; Si -5.95 4.88 -10.56; Si 4.32 -6.37 -10.67; Si 6.20 -7.59 -8.86; Ni 7.90 -6.04 -8.81; Ni 7.70 -2.54 -10.61; Ta -7.91 3.16 10.39; Ni -7.67 3.20 -10.63; N -9.54 3.81 8.96; Ta -6.88 5.73 10.34; Si 6.74 -5.52 -10.68; Ta -5.82 8.34 10.41; Ni 5.10 -8.63 -10.57"}, "run_times": ["relaxations with the learned potential PET-MAD, which propose the guest's sites, 3 runs (96 to 277 atoms): 75 to 1,049 s each on 16 vCPUs (AMD EPYC).", "r²SCAN relaxation, 2 runs (96 atoms): 144 to 149 s each on 8 vCPUs (AMD EPYC, AMD EPYC 9755).", "r²SCAN single point, with a search for lower electronic states, in the DFT code, 2 runs (96 atoms): 654 to 968 s each on 8 vCPUs (AMD EPYC, Intel Xeon).", "PBEsol stresses of the perfect crystal, for its lattice, in the DFT code (8 atoms): 54 s on 16 vCPUs (AMD EPYC).", "PBEsol single point, with a search for lower electronic states, in the DFT code, 2 runs (96 atoms): 262 to 303 s each on 8 vCPUs (AMD EPYC).", "RPBE stresses of the perfect crystal, for its lattice, in the DFT code (8 atoms): 49 s on 16 vCPUs (AMD EPYC).", "RPBE single point, with a search for lower electronic states, in the DFT code, 2 runs (96 atoms): 293 to 367 s each on 8 vCPUs (AMD EPYC, Intel Xeon).", "r²SCAN relaxation, 14 runs (277 atoms): 671 to 2,035 s each on 16 vCPUs (AMD EPYC, AMD EPYC 9755, Intel Xeon, Intel Xeon 6975P-C).", "r²SCAN single point, with a search for lower electronic states, in the DFT code, 2 runs (277 atoms): 90 to 620 s each on one H200.", "r²SCAN single point, with a search for lower electronic states, in the DFT code, 9 runs (277 atoms): 89 to 740 s each on one H100.", "PBEsol single point, with a search for lower electronic states, in the DFT code, 3 runs (277 atoms): 51 to 78 s each on one H100.", "PBEsol single point, with a search for lower electronic states, in the DFT code, 2 runs (277 atoms): 42 to 70 s each on one H200.", "RPBE single point, with a search for lower electronic states, in the DFT code, 3 runs (277 atoms): 49 to 92 s each on one H100.", "RPBE single point, with a search for lower electronic states, in the DFT code, 2 runs (277 atoms): 54 to 83 s each on one H200.", "r²SCAN relaxation (277 atoms): 28 s on one H200.", "r²SCAN relaxation, 20 runs (277 atoms): 27 to 70 s each on one H100."]}